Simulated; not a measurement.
{"formula": "HgTe0.371S0.629", "space_group": "F-43m", "property": "random alloy", "of": {"alloy": "HgTe1-xSx", "x": 0.629}, "method": {"name": "r²SCAN+rVV10 on a special quasirandom cell of 70 atoms, at 0 K and without the entropy of mixing; the gap is HSE06's without spin–orbit coupling, self-consistent on one k-point, plus what a dense mesh adds in the end members, and with degenerate band edges averaged", "program": "The DFT code, and icet 4.0 for the arrangement", "known_error": "In our tests on 14 alloys of tetrahedral semiconductors, the gap (with spin–orbit coupling, where that was calculated) was on average 0.2 eV narrower than the measured one (mostly at low temperature); outside the nitrides the bowing was on average 0.1 eV off, and usually too small; and six alloys' interaction parameters lay on average 0.03 eV from those fitted to phase diagrams, usually above."}, "notes": ["HgTe's gap counts as negative, since its bands are inverted.", "The distances are means over each shared site's 4 nearest atoms.", "Our list of phases has no other structure of this formula, so none was compared."], "values": {"band_gap_eV": 0.13, "band_gap_with_spin_orbit_eV": 0, "gap_type": "direct", "valence_top_at": "Γ", "conduction_bottom_at": "Γ", "bowing_at_this_x_eV": 0.36, "end_members_gaps_in_this_structure_eV": {"HgTe": -0.09, "HgS": 0.39}, "mixing_energy_meV_per_atom": 18.2, "interaction_parameter_eV_per_shared_site": 0.156, "formation_energy_eV_per_atom": -0.167, "density_g_per_cm3": 7.78, "volume_Å3_per_atom": 28.62, "volume_above_vegards_law_percent": -0.6, "mean_nearest_neighbour_distances_Å": {"Hg–Te": 2.8, "Hg–S": 2.57}}, "structure": {"cell": {"a": 6.118}, "sites": [["Hg", "4a", 0, 0, 0], [{"Te": 0.371, "S": 0.629}, "4c", 0.25, 0.25, 0.25]], "relaxed_in": "r²SCAN+rVV10", "starting_structure": "one between the relaxed HgTe and HgS, both begun in the structure of HgTe, which is a measured one from the Crystallography Open Database"}, "ground_state": {"method": "r²SCAN+rVV10", "program": "dft", "energy_above_hull_meV_per_atom": 45}, "notes_on_the_results": {"notes": ["The gap with spin–orbit coupling is HSE06's, less the 0.14 eV by which the coupling raises the valence top in r²SCAN+rVV10 in this cell.", "With the coupling the bands are inverted, the s-like level lying 0.01 eV below the p-like top.", "Among measured and predicted phases the hull is of HgS (P3_221) and HgTe (F-43m), and lies 27 meV per atom below the end members in this structure, from which the mixing energy is taken.", "The structure is the supercell's average, in HgTe's symmetry, and the atoms lie up to 0.47 Å from its sites. A learned potential took the relaxation's first steps, and DFT finished it.", "The formation energy is relative to solid Hg, orthorhombic S₈ and trigonal Te."]}, "run_times": {"this_property": ["r²SCAN+rVV10 single point, 10 runs (2 atoms): from 2 s (1,024 k-points, light settings) to 38 s (9×9×9 k-mesh, spin-polarised, light settings) on 4 vCPUs, summing to 92 s.", "r²SCAN+rVV10 relaxation, 4 runs (2 atoms): from 7 s (12×12×12 k-mesh, 4 steps) to 98 s (11×11×11 k-mesh, 7 steps) on 4 vCPUs, summing to 2.1 min.", "r²SCAN+rVV10 relaxation (70 atoms, 2×2×2 k-mesh, 6 steps): 13 min on 16 vCPUs (Intel Xeon).", "r²SCAN+rVV10 single point with band energies, 8 runs (2 atoms): from 3 s (9×9×9 k-mesh, bands at 2 k-points) to 19 s (9×9×9 k-mesh, bands at 108 k-points) on 4 vCPUs, summing to 67 s.", "r²SCAN+rVV10 single point with band energies (70 atoms, 1 k-point, bands at 1 k-point): 1.7 min on 16 vCPUs (Intel Xeon).", "r²SCAN+rVV10 single point with density of states (2 atoms, 2,000 k-points): 17 s on 4 vCPUs (Intel Xeon).", "r²SCAN+rVV10+SOC single point with density of states (2 atoms, 2,000 k-points): 9 s on 16 vCPUs (Intel Xeon).", "r²SCAN+rVV10+SOC single point with band energies, 3 runs (2 atoms): from 7 s (35 k-points, bands at 1 k-point) to 50 s (2,000 k-points, bands at 8 k-points) on 4 vCPUs (Intel Xeon), summing to 71 s.", "r²SCAN+rVV10+SOC single point with band energies (70 atoms, 1 k-point, bands at 1 k-point): 13 min on 16 vCPUs (AMD EPYC).", "The learned potential PET-MAD, first guess at the structure, which DFT may not use (2 atoms): 8 s on 4 vCPUs (Intel Xeon).", "The learned potential PET-MAD, relaxations of the shaken end members, with the choice of their supercell (70 atoms): 26 s on 4 vCPUs (AMD EPYC).", "HSE06 single point with band energies, 4 runs (2 atoms, bands at 1 k-point): from 5 s to 15 s (both of those: 35 k-points) on 16 vCPUs, summing to 40 s.", "icet and the learned potential PET-MAD, search for a special quasirandom structure, and its relaxation to start DFT from (70 atoms): 29 s on 4 vCPUs (AMD EPYC).", "HSE06 single point with unfolded bands (70 atoms, 1 k-point, bands at 1 k-point): 12 min on 16 vCPUs (AMD EPYC).", "Together these used 11 vCPU-hours.", "Of these, the runs added for a random alloy's supercell used 11 vCPU-hours.", "Its runs, timed or not, include those on its pure end members."]}}